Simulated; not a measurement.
{"formula": "Mn6CoRh", "space_group": "P4/mmm", "property": "orbital make-up of the electronic states", "method": {"name": "r²SCAN, with Löwdin's projections of the states", "program": "our DFT code", "known_error": "In our tests on 61 crystals, our DFT code and VASP agreed within 0.05 eV on a centre and 1 point on a share nine times in ten, but another choice of orbitals often changes a share by 10 to 60% of itself, and typically moves a centre by 0.1 eV, or by 0.3 for an early metal's d and 0.7 for a metal's p."}, "notes": ["Our DFT code projects the states on free atoms' orbitals, made orthogonal by Löwdin's method, and our own script averages over energy, so counts and shares are approximate.", "A shell's centre is the mean energy of the middle 80% of its filled states, over all its element's atoms, and its marks are the means around their 10% and 90% points. Its count includes its share of the bonds, so a formally empty shell has one too.", "Energies are from the Fermi level, and states are counted down to −12 eV. A shell may have gaps between its marks, so its centre is a mean and needn't be a level. Weight in a distant band can pull a mark far out, and the centre too.", "Densities of states are of both spins, and are converged to about 5%, except beside narrow peaks and in dips. Those at the Fermi level are averaged over about 0.1 eV, so beside a steep edge they take in its tail.", "The rest of the states lies in shells that aren't named, such as most elements' outer s, or in no orbital, as between the atoms. Most metals' empty p shells aren't projected on, so their neighbours' counts and shares take in part of that weight.", "The remaining notes are on the crystal's structure and ground state.", "r²SCAN puts the magnetic metals Cr, Fe and Co too low in energy beside many of their compounds, so one that has been made can seem unstable, most of all where that element is among its competing phases.", "r²SCAN can give a metal moments that are too large, or that the real one lacks, and can choose the wrong order.", "r²SCAN's large moments on Mn made several metals' volumes over 5% too large in our tests."], "values": {"filled_shells": {"Mn 3d": {"electrons_per_atom": 5.6, "centre_eV": -3.37, "lower_mark_eV": -4.9, "upper_mark_eV": -1.4}, "Co 3d": {"electrons_per_atom": 7.9, "centre_eV": -2.28, "lower_mark_eV": -4.3, "upper_mark_eV": -1.2}, "Rh 4d": {"electrons_per_atom": 8.5, "centre_eV": -3.06, "lower_mark_eV": -5.0, "upper_mark_eV": -1.4}}, "states_at_the_fermi_level_per_eV_per_atom": 0.48, "mean_states_per_eV_per_atom_in_ranges_from_the_fermi_level": {"−1.5 to 0 eV": 0.69, "−0.3 to 0 eV": 0.39, "0 to 0.3 eV": 0.58, "0 to 1.5 eV": 1.17}, "shares_at_the_fermi_level_percent": {"Mn 3d": 63, "Co 3d": 12, "Rh 4d": 6, "the rest": 19}, "states_at_the_fermi_level_per_eV_per_atom_of_its_element": {"Mn 3d": 0.4, "Co 3d": 0.46, "Rh 4d": 0.23}}, "structure": {"cell": {"a": 3.895, "c": 7.061}, "sites": [["Mn", "1a", 0, 0, 0], ["Mn", "1b", 0, 0, 0.5], ["Mn", "4i", 0, 0.5, 0.2402], ["Co", "1c", 0.5, 0.5, 0], ["Rh", "1d", 0.5, 0.5, 0.5]], "relaxed_in": "r²SCAN", "starting_structure": "a calculated one from the Alexandria database"}, "ground_state": {"method": "r²SCAN", "program": "our DFT code", "energy_above_hull_meV_per_atom": 50, "magnetic_order": "ferrimagnetic"}, "notes_on_the_results": {"notes": ["Within 1.5 eV of the Fermi level the density of states, per eV and atom and averaged over about 0.1 eV, is highest (1.76) at +0.95 eV. Within 1.5 eV of the Fermi level it is lowest (0.32) at −0.35 eV."]}, "run_times": {"this_property": ["Our DFT code, r²SCAN single point with density of states (8 atoms, 405 k-points, 2,890-point k-mesh for the density of states, spin-polarised): 29 s on 16 vCPUs (AMD EPYC)."]}}